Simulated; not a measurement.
{"formula": "LaYPt2Ga2", "space_group": "P-3m1", "property": "Bader charges", "method": {"name": "r²SCAN, with Bader's analysis of the density", "program": "our DFT code", "known_error": "In our tests on over 100 crystals, our DFT code's and VASP's mean charges of an element differed by 0.01 e in the median, and by about 0.3 e at most, in perchlorates, where our DFT code's match a calculation with all the electrons."}, "notes": ["A Bader charge is not an oxidation state: in a salt it's usually smaller, and in an alloy it also counts how the atoms share the space.", "Our own script averages the atoms' charges, and gives any maximum of the density on a bond between two like atoms of a non-metal or metalloid to those atoms.", "Electrons between the atoms, as in an electride, count as an atom's unless the density has a maximum there.", "The values leave out spin–orbit coupling."], "structure": {"cell": {"a": 4.456, "c": 7.411}, "sites": [["La", "1a", 0, 0, 0], ["Y", "1b", 0, 0, 0.5], ["Pt", "2d", "1/3", "2/3", 0.2783], ["Ga", "2d", "1/3", "2/3", 0.7213]], "relaxed_in": "r²SCAN", "starting_structure": "a calculated one from the Alexandria database"}, "values": {"mean_charges_e": {"La": 1.62, "Y": 1.75, "Pt": -1.68, "Ga": -0.01}, "mean_basin_volumes_Å3": {"La": 22.0, "Y": 14.3, "Pt": 27.9, "Ga": 17.6}}, "ground_state": {"method": "r²SCAN", "program": "our DFT code", "energy_above_hull_meV_per_atom": 25, "magnetic_order": "none"}, "run_times": {"this_property": ["Our DFT code, r²SCAN single point with Bader charges (6 atoms, 847 k-points): 22 s on 4 vCPUs (AMD EPYC)."]}}